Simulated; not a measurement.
{"formula": "Ba2CrNbO6", "space_group": "P6_3/mmc", "property": "surface energy and band edges", "of": {"face": "(1 0 -1 0)", "termination": "half a plane of O, with Ba3Nb2O2 at 0.82 Å beneath it as cut"}, "method": {"name": "r²SCAN+U (U = 1 eV on Cr) on a slab, with HSE06 for the band edges that are marked so", "program": "dft", "known_error": "Magnets with a gap are untested, and on ten faces of other crystals ionisation energies were on average 0.8 eV too low in r²SCAN and 0.4 eV off in HSE06, and up to 1.7 and 1.1 too low. No slab in those tests had a U."}, "notes": ["The slab was started in the crystal's magnetic order, and no other was tried at the face.", "The band edges are the crystal's own, and leave out the face's states in the gap.", "The moments are sizes, for each element's outermost atoms, however deep those lie. Each is within a sphere whose radius is about 0.4 of its atom's shortest bond, so a change in that bond at the face changes the value by that alone.", "The cut leaves half of one plane on each side, and a face that ends in a whole plane can have very different values.", "The cut breaks 25.8 Ba–O (2.75 to 3.13 Å) and 7.4 Nb–O (1.95 to 2.06 Å) bonds per nm², for the two new faces together.", "With a U, the d or f electrons at a face may have several states, and no other was sought.", "The slab is bare and stoichiometric. A learned potential (PET-OMat) chose its cut and starting positions, from which r²SCAN+U relaxed it, with its middle held. A reconstruction may have been missed.", "The remaining notes are on the crystal's structure and ground state.", "In our tests on oxides, the gap in r²SCAN with a U missed measured ones by 0.5 eV on average, and was about as often too wide as too narrow.", "r²SCAN+U can choose the wrong magnetic order, or give one to a crystal that really has none."], "caution": "Some of these results are doubtful; see the notes after them.", "structure": {"cell": {"a": 5.749, "c": 18.842}, "sites": [["Ba", "2a", 0, 0, 0], ["Ba", "2c", "1/3", "2/3", 0.25], ["Ba", "4f", "1/3", "2/3", 0.6409], ["Cr", "4e", 0, 0, 0.183], ["Nb", "4f", "1/3", "2/3", 0.0644], ["O", "6g", 0.5, 0, 0], ["O", "6h", 0.8496, 0.6992, 0.25], ["O", "12k", 0.1696, 0.3392, 0.1212]], "relaxed_in": "r²SCAN+U (U = 1 eV on Cr)", "starting_structure": "a calculated one from the Materials Project", "slab": {"atoms": 240, "thickness_A": 29.9, "surface_cell": {"a": 5.75, "b": 18.84, "gamma": 90.0}}}, "values": {"surface_energy_J_per_m2": 1.39, "ionisation_energy_eV": 5.22, "electron_affinity_eV": 3.06, "ionisation_energy_hse06_eV": 6.12, "electron_affinity_hse06_eV": 2.87, "gap_at_face_eV": 0.89, "filled_surface_states_above_valence_top_eV": 1.26, "tensile_surface_stress_averaged_over_directions_N_per_m": 0.0, "outer_atoms_move_out_from_slab_middle_A": {"O": 0.42}, "moment_within_spheres_of_topmost_atoms_μB": {"Cr": 2.29}, "their_moment_within_spheres_in_the_crystal_μB": {"Cr": 2.33}}, "ground_state": {"method": "r²SCAN+U", "program": "dft", "energy_above_hull_meV_per_atom": 0, "magnetic_order": "antiferromagnetic"}, "notes_on_the_results": {"notes": ["Relaxing moves O atoms by up to 1.5 Å, so the values are of a face that has rearranged, and may no longer end as it was cut.", "Another cut of this face gives 1.28 J/m²."]}, "run_times": {"this_property": ["The learned potential PET-OMat, first guess at the structure, which DFT may not use (80 atoms): 21 s on 4 vCPUs (AMD EPYC).", "The learned potential PET-OMat, screening and relaxations of candidate slabs, 9 runs: from 8 s (at most 96 atoms) to 7.4 min (at most 200 atoms, 4 faces) on 16 vCPUs, summing to 22 min.", "r²SCAN+U relaxation in a fixed cell, 6 runs (spin-polarised, cell with vacuum): from 4.6 min (160 atoms, 2 k-points, 8 steps) to 11 min (240 atoms, 2 k-points, 9 steps) on 16 vCPUs (AMD EPYC), summing to 44 min.", "r²SCAN+U relaxation in a fixed cell, 2 runs (240 atoms, spin-polarised, cell with vacuum): 3.9 min (3 k-points, 5 steps) and 13 min (8 k-points, 9 steps) on 32 vCPUs (AMD EPYC).", "r²SCAN+U single point, 21 runs (spin-polarised): from 27 s (80 atoms, 12 k-points) to 16 min (160 atoms, 12 k-points, cell with vacuum) on 16 vCPUs (AMD EPYC), summing to 2.0 h.", "r²SCAN+U single point, 5 runs (spin-polarised, cell with vacuum): from 8.2 min (240 atoms, 10 k-points) to 57 min (160 atoms, 60 k-points) on 32 vCPUs, summing to 2.6 h.", "r²SCAN+U single point with band energies, 3 runs (spin-polarised): from 21 s (80 atoms, 6 k-points, bands at 1 k-point) to 25 min (240 atoms, 8 k-points, bands at 13 k-points, cell with vacuum) on 16 vCPUs (AMD EPYC), summing to 26 min.", "r²SCAN+U single point with band energies, 3 runs (240 atoms, spin-polarised, cell with vacuum): from 13 min (6 k-points, bands at 9 k-points) to 18 min (10 k-points, bands at 13 k-points) on 32 vCPUs (AMD EPYC), summing to 48 min.", "HSE06 single point with band energies (80 atoms, 6 k-points, bands at 3 k-points, spin-polarised): 1.8 min on 32 vCPUs (AMD EPYC).", "HSE06 single point, 3 runs (160 atoms, 3 k-points, spin-polarised, cell with vacuum): 9.6 to 15 min each on 32 vCPUs (Intel Xeon), summing to 35 min.", "HSE06 single point (160 atoms, 2 k-points, spin-polarised, cell with vacuum): 19 min on 16 vCPUs (AMD EPYC).", "Together these used 200 vCPU-hours.", "These runs were for 7 cuts of its faces together."]}}